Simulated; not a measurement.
{"formula": "Eu(OH)2Br", "space_group": "P2_1/m", "property": "relaxed structure and formation energy", "method": {"name": "r²SCAN+rVV10", "program": "dft", "known_error": "On layered crystals in our tests, it missed measured formation enthalpies by 0.08 eV per atom and volumes by 1.9% on average. Its competing phases and elements may have used any of our builds. Put on one zero, their energies agreed within 0.13 meV per atom in nine of ten, but about one magnetic run in fifty ended in another state."}, "notes": ["A learned potential took the relaxation's first steps, and DFT finished it. No distortion of lower symmetry was looked for, except any that an order of spins or orbitals brings, so the crystal may be unstable against one.", "The hull is built from a list of measured and predicted phases of these elements, in the same method. Most of those were relaxed by a learned potential and then loosely by DFT, which in a few left the potential's cell as it was.", "The formation energy leaves out zero-point energy, which matters with so much hydrogen.", "A label such as O1 counts that element's sites, in the structure's order.", "r²SCAN can make the volume of a compound of divalent Eu 5% too small. It also binds trivalent Eu too weakly, by about 0.6 eV for each Eu atom beyond its usual error, in our test against measurement."], "caution": "Some of these results are doubtful; see the notes after them.", "structure": {"cell": {"a": 6.14, "b": 3.837, "c": 7.041, "beta": 111.48}, "sites": [["Eu", "2e", 0.1943, 0.25, 0.3803], ["O", "2e", 0.0713, 0.25, 0.6615], ["O", "2e", 0.606, 0.25, 0.4256], ["H", "2e", 0.1902, 0.25, 0.7975], ["H", "2e", 0.6153, 0.25, 0.2913], ["Br", "2e", 0.7302, 0.25, 0.9373]], "relaxed_in": "r²SCAN+rVV10", "before_relaxation": {"source": "a calculated one, made by putting other elements into a structure from the Materials Project or the Crystallography Open Database and relaxing it with the learned potential PET-OMat", "space_group": "P2_1/m", "cell": {"a": 6.531, "b": 3.857, "c": 7.06, "beta": 106.3}, "sites": [["Eu", "2e", 0.2183, 0.25, 0.4047], ["O", "2e", 0.0341, 0.25, 0.6577], ["O", "2e", 0.5999, 0.25, 0.4075], ["H", "2e", 0.1188, 0.25, 0.7967], ["H", "2e", 0.6055, 0.25, 0.27], ["Br", "2e", 0.7312, 0.25, 0.9385]]}}, "values": {"formation_energy_eV_per_atom": -1.955, "energy_above_hull_meV_per_atom": 0, "cohesive_energy_eV_per_atom": 4.33, "band_gap_eV": 0.0, "states_at_fermi_level_per_eV_per_atom": 0.28, "unenhanced_sommerfeld_coefficient_mJ_per_K2_per_mol_of_atoms": 0.67, "density_g_per_cm3": 5.72, "volume_Å3_per_atom": 12.86, "magnetic_order": "ferromagnetic", "kind_of_order_is_decided_in_this_method": false, "net_moment_μB_per_formula_unit": 6.01, "dimensions_of_bonding": 3, "is_polar": false, "nearest_neighbours_Å": {"O–H": 0.97, "Eu–O": 2.36, "H–Br": 2.6}, "neighbours": {"Eu": "6 O at 2.36 to 2.46 Å and 3 Br (2 at 3.11 and 1 at 3.37 Å)", "O1": "1 H at 0.97 Å and 3 Eu (1 at 2.36 and 2 at 2.46 Å)", "O2": "1 H at 0.97 Å and 3 Eu (2 at 2.41 and 1 at 2.43 Å)", "H1": "1 O at 0.97 Å, facing 2 Br at 2.60 Å (O–H···Br 126°)", "H2": "1 O at 0.97 Å, facing 1 Br at 2.83 Å (O–H···Br 170°)", "Br": "2 H at 2.60 Å (bonded to other atoms) and 3 Eu (2 at 3.11 and 1 at 3.37 Å)"}, "shortest_distances_of_other_pairs_Å": {"Eu–Eu": 3.84}, "lowest_mixture_of_other_formulas": [{"formula": "EuBr3·6H2O", "space_group": "P2/c", "share_of_atoms": 0.407, "formation_energy_eV_per_atom": -1.244}, {"formula": "EuOBr", "space_group": "P4/nmm", "share_of_atoms": 0.333, "formation_energy_eV_per_atom": -2.749, "structure_is_from": "the Materials Project"}, {"formula": "Eu(OH)3", "space_group": "P6_3/m", "share_of_atoms": 0.259, "formation_energy_eV_per_atom": -1.885, "structure_is_from": "the Materials Project"}], "energy_above_that_mixture_meV_per_atom": -43}, "notes_on_the_results": {"notes": ["The states at the Fermi level are averaged over about 0.1 eV. Its bands overlap so little that this average may be what gives it most of them, so they and the Sommerfeld coefficient are only rough.", "Another state ties with parallel spins, which are shown by convention.", "Through its 6 O and 3 Br, Eu shares faces with 2 Eu, and edges with 6 Eu.", "The crystal's strongest bonds, judged by their lengths, formed layers before its relaxation, and now form a three-dimensional network. A bond that joins them, Eu–Br, has shortened from 3.88 to 3.37 Å.", "The formation energy is relative to distorted bcc Eu (antiferromagnetic in r²SCAN+rVV10), O₂ molecules, H₂ molecules and solid Br₂.", "Another structure of this formula, one built by analogy with a form of SmO₂H₂Cl, in space group Pnma, lies 2 meV per atom above the crystal, which counts as a tie, and has nearly the same volume.", "Its Eu has a moment of about 6 μB, which marks it as trivalent, or nearly so. The real trivalent ion has no moment in its ground state, since its orbital moment, which is left out here, cancels its spin. r²SCAN+rVV10 also puts its one empty majority-spin 4f level at or just above the Fermi level, which closes any real gap or makes it far too narrow.", "The magnetic order is undecided, since the lowest states are too close to rank with confidence.", "It has no gap, as the valence and conduction bands overlap, by at least 0.03 eV. r²SCAN puts europium's filled 4f states too high, which often closes a gap, and then makes its magnetic order unreliable. In that functional the crystal's electrons nearly fill whole bands, so the real one may well be a semiconductor.", "r²SCAN+rVV10 can choose the wrong magnetic order in a metal."]}, "run_times": {"relaxation_and_ground_state": ["r²SCAN+rVV10 single point (12 atoms, 54 k-points, spin-polarised): 18 s on 4 vCPUs (Intel Xeon).", "r²SCAN+rVV10 single point, 27 runs (spin-polarised): from 4 s (12 atoms, 140 k-points, light settings) to 39 s (12 atoms, 588 k-points) on 16 vCPUs, summing to 6.2 min.", "r²SCAN+rVV10 relaxation, 2 runs (12 atoms, 240 k-points, spin-polarised): 25 s (2 steps) and 63 s (10 steps) on 16 vCPUs (Intel Xeon).", "r²SCAN+rVV10 single point with band energies, 3 runs (12 atoms, 588 k-points, spin-polarised): from 10 s (bands at 27 k-points) to 42 s (bands at 394 k-points) on 16 vCPUs, summing to 72 s.", "Together these used 2.4 vCPU-hours."]}}